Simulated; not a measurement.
{"formula": "Ca2Pd3GaSi4", "space_group": "P-4m2", "property": "optical response and colour of a metal", "method": {"name": "r²SCAN", "program": "dft", "known_error": "In our tests on 21 metals, its reflectance near 633 nm missed the measured one by 4 percentage points in the median, but by 19 to 28 in copper, TiN and AuAl₂, and in an earlier test by 38 in VN."}, "notes": ["The spectrum is that of independent particles, without local fields or spin–orbit coupling. The free electrons' damping isn't calculated, but taken as 0.1 eV. The transitions between bands are smeared by 0.1 eV, and their lifetimes, which would smooth peaks and dips, are left out.", "A reflectance is a flat surface's at normal incidence, and the colour is that of its mirror reflection in daylight. They and ε are means over polarisations. The film is free-standing and has that mean ε, and the sunlight is AM1.5G. The sphere is far smaller than the wavelength, and a value for a range is a mean over photon energy.", "The lowest plasmon is taken as the first energy at which ε₁ rises through zero with an ε₂ under 2, or under 5 if that zero is sharp. The strongest peak of energy loss can lie far higher. Over 8 eV ε₁ often grazes zero, so the plasmon can be many eV wide, and another zero could have counted. Its energy hasn't been tested against measurement."], "values": {"unscreened_plasma_energy_of_free_electrons_eV": 5.15, "least_unscreened_plasma_energy_over_polarisations_eV": 3.92, "polarisation_of_plasmon_and_onset": "across c", "lowest_plasmon_eV": 15.47, "interband_onset_eV": null, "reflectance_percent": {"450 nm": 42, "550 nm": 47, "633 nm": 57, "650 nm": 59}, "permittivity_at_633_nm": {"ε1": -5.7, "ε2": 11}, "interband_ε2": {"0.5 eV": 69, "0.75 eV": 45, "1 eV": 22, "1.25 eV": 23, "1.5 eV": 18, "2 eV": 10, "3 eV": 9.7, "5 eV": 7.1}, "plasmonic_quality_−ε1/ε2_at_633_nm": 0.53, "colour_CIELAB": {"L*": 75, "a*": 5, "b*": 6, "C*": 8}, "sunlight_absorbed_by_an_opaque_piece_percent": 38, "daylight_through_a_10_nm_film_percent": 39, "width_of_hyperbolic_range_eV": 0.0, "absorption_of_a_small_sphere_in_water_um2_per_um3": {"400 to 700 nm": 24, "700 to 1350 nm": 5.9}, "mean_interband_ε2_from_800_to_2500_nm": 33}, "structure": {"cell": {"a": 4.106, "c": 10.403}, "sites": [["Ca", "2g", 0, 0.5, 0.2529], ["Pd", "1a", 0, 0, 0], ["Pd", "2g", 0, 0.5, 0.6264], ["Ga", "1b", 0.5, 0.5, 0], ["Si", "1c", 0.5, 0.5, 0.5], ["Si", "1d", 0, 0, 0.5], ["Si", "2g", 0, 0.5, 0.8583]], "relaxed_in": "r²SCAN", "starting_structure": "a calculated one from the Alexandria database"}, "ground_state": {"method": "r²SCAN", "program": "dft", "energy_above_hull_meV_per_atom": 29, "magnetic_order": "none"}, "notes_on_the_results": {"notes": ["The free electrons' plasma energy is 5.15 eV (5.7 across c and 3.9 along c). The plasmon is given for light polarised across c, where the crystal conducts best. That polarisation's ε₁ first rises through zero at 2.64 eV, but with an ε₂ of 11 that is too damped to count as a plasmon. The lowest zero that is sharp, or has little loss, is the plasmon at 15.47 eV.", "For light polarised across c, the ε₂ of the transitions between bands is already over 1 at 0.3 eV, the lowest energy that is looked at, so no onset is given. A clear window, in which it stays under 1 just above the plasmon, is looked for only where the plasmon lies under 5 eV.", "The absorption of a small sphere of it in water has no strong, clear peak between 0.5 and 5 eV, but rises to 67 μm² per μm³ by 5 eV. The sphere's plasmon needs ε₁ near −3.5 and a small ε₂.", "From 2.76 eV to 3.94 eV, ε₁ is negative for one polarisation and positive for another, and that is the widest of several such stretches. But to count as hyperbolic it has to be larger in size than ε₂ in both, and no such range is 0.05 eV wide. Within that stretch it comes nearest at 3.08 eV, where ε is −2.2 + 10i across c and 3.0 + 8.0i along c."]}, "run_times": {"this_property": ["r²SCAN single point with independent-particle optics (10 atoms, 384 k-points, 192-point k-mesh for the optics, 131 bands, k·p interpolation between the k-points): 79 s on 4 vCPUs (AMD EPYC)."]}}